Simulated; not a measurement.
{"fragment": "HCOO", "formula": "CHO2", "covered_by": "acac*, 4 in the cell, or 2.5 a nm²", "abbreviations": {"acac": "acetylacetonate, C5H7O2"}, "face": "Ru(0001)", "about": "Part of a network of reactions for the thermal atomic layer deposition of Ru on itself. The slab was cut from the crystal at rev-vdW-DF2's lattice (a = 2.711, c = 4.276 Å), and is 6.4 Å thick, with its lowest 50% of atoms held. In rev-vdW-DF2's tests of this slab with Cl, CO and an adatom, a finer k-mesh than the energies' moved an energy of adsorption by up to 0.01 eV (0.5%), a wider cell (where the site was the same) by 0.01 eV (0.6%), and more held layers by 0.07 eV (3.3%), where the percentages are of those energies' mean size.", "method": "Plane-wave PAW DFT in our DFT code. rev-vdW-DF2 made the structures and vibrations, from starts that learned potentials proposed, and r²SCAN+rVV10, optB88-vdW and RPBE are single points on those structures. optB88-vdW is close kin to rev-vdW-DF2, so their agreement shows little. RPBE has no dispersion, so it binds large fragments too weakly, to the slab and to each other. A star marks what is adsorbed. Energies are electronic, with no zero-point energy unless they say so. PET-MAD ran with D3 dispersion. The slab is Ru100, with its lowest 50 atoms held, in a cell of 1.59 nm² by 25 Å, with a dipole correction. Its k-mesh is 2×2 shifted for structures and 3×3 shifted for energies, which are extrapolated from a Gaussian smearing of 0.2 eV. Each energy had a search for lower electronic states. rev-vdW-DF2's also tested for a magnet, and the other methods have spin only where it found one. In a bond or a structure the slab's atoms are marked (s) and the layer's (l), and z is from the slab's highest atom under the layer alone. Atoms count as bonded within 1.22 times the sum of their covalent radii plus 0.1 Å, and hollows of different stacking aren't told apart. Wavenumbers are with the slab held still, so by the reduced mass the stretch of a bond to one of its atoms is too low, by up to about half where that atom is much the lighter. The layer is held still too, so the stretch of a heavy atom's bond to one of its light atoms can be several times too low. The layer's copies are spectators, and whatever the equation names is added to them. Every structure has that same count, which stay whole on the slab but are arranged anew, and its energy is taken against the layer alone, as its own search arranged it, which needn't be the lowest way. What is added can squeeze the spectators into the rest of a small cell, which can cost more than on a wide face at this coverage. Only a metal atom that is added, bare or in a complex, may bond to spectators, and not if one of its ligands is their like. Any other bond to one counts as another species, and so as another step. Whether such a layer would form, or last at a process's temperature, isn't tested here.", "the_layer_alone_in_rev-vdW-DF2": {"copies_by_their_bonds": {"C to 1 Ru (×2); O to 1 Ru (×2)": 2, "C to 1 Ru (×3); O to 1 Ru; O to 2 Ru": 1, "C to 1 Ru; H to 1 Ru (×2); O to 1 Ru (×2)": 1}}, "known_errors": ["Against 9 binding energies of H, O and small molecules on Ru, Rh and Ir, derived from measurements, the mean absolute error was 0.33 eV (29% of the mean size) in rev-vdW-DF2, 0.49 (43%) in r²SCAN+rVV10, 0.33 (29%) in optB88-vdW and 0.29 (25%) in RPBE. In rev-vdW-DF2, all of them were too strong. RPBE's error is mostly that of NH₃ and two alkanes, which it binds too weakly or not at all. In rev-vdW-DF2, 7 differences between them of over 0.2 eV (0.61 on average) were 25% off, and 100% had the right sign. So rev-vdW-DF2 missed our pass mark (0.2 eV and 25%, with differences under 50% off and 85% right in sign). Trends between faces are barely tested. No measured case had a halogen, a precursor or a large ligand, or was on Mo or a compound.", "That check is of clean faces. Among spectators only two values were checked, water's binding among O on Ru and CO's barrier to burning among O on Rh (with 0.44 of a layer, against the measured 0.5), and the mean absolute error was 0.18 eV (20% of the mean size) in rev-vdW-DF2, 0.33 (37%) in r²SCAN+rVV10, 0.18 (21%) in optB88-vdW and 0.27 (30%) in RPBE. These are too few for a pass.", "A lower arrangement may exist. A fragment that is no step's reactant has seldom had such a start.", "Of 161 random states and tops on covered faces, a search twice as long from another seed found one lower by over 0.1 eV for 29 (18%), by 1.12 eV at most, and only a higher one for 25. It found one for 1 of the 2 that had none.", "In 14 random cases with no spin in the narrower cells, VASP's r²SCAN+rVV10 gave the saddles' heights over their two ends within 0.008 eV of this program's on average (1.0% of their mean size), and 0.04 eV at worst."], "search": "The learned potential PET-MAD relaxed 73 starts, and then 48 changes to the lowest. Some were set aside, as a spectator broke up (5 starts); it bonded to a spectator (4 starts). Another learned potential relaxed the lowest again. DFT relaxed 4 of the proposed structures.", "reaction": "2 H2O(g) + CH4(g) → HCOO* + 3.5 H2(g)", "its_energy_eV": {"covered": {"rev-vdW-DF2": 0.62, "r²SCAN+rVV10": 0.66, "optB88-vdW": 0.37, "RPBE": 1.72, "range": "1.35 eV, 160% of their mean size (0.29 eV without RPBE)", "signs": "agree"}, "clean": {"rev-vdW-DF2": 0.67, "r²SCAN+rVV10": 0.73, "optB88-vdW": 0.54, "RPBE": 1.57}}, "rise_from_the_clean_face_eV": {"rev-vdW-DF2": -0.05, "r²SCAN+rVV10": -0.07, "optB88-vdW": -0.17, "RPBE": 0.15, "range": "0.32 eV, 291% of their mean size (0.12 eV without RPBE)", "signs": "differ, but only by RPBE's"}, "in_rev-vdW-DF2": {"bonded": "O to 1 Ru (×2)", "bonded_on_the_clean_face": "O to 1 Ru (×2)", "bonds_to_the_slab_Å": {"O1–Ru(s)": [2.13], "O4–Ru(s)": [2.13]}, "own_bonds_Å": {"O1–C2": 1.27, "C2–H3": 1.11, "C2–O4": 1.26}, "bader_charge_e": -0.64, "bader_charges_e": {"O1": -1.14, "C2": 1.59, "H3": 0.04, "O4": -1.13}, "work_function_eV": {"the_layer_alone": 3.63, "with_it": 3.46}, "wavenumbers_cm-1": "142 152 223 293 330 335 749 941 1301 1331 1512 2908", "to_the_nearest_spectators_Å": ["O4–H(l) 2.19", "O1–H(l) 2.23", "C2–O(l) 2.64"], "structure_Å": "O1 0.00 0.00 2.02; C2 0.71 0.89 2.57; H3 0.80 0.83 3.68; O4 1.29 1.86 2.01; Ru(s) -0.13 -0.20 -0.10; Ru(s) 1.23 2.11 -0.11; H(l) 0.47 3.78 2.67; H(l) -1.01 -1.83 2.79; O(l) 2.79 -0.60 1.90"}, "notes": ["Some of the clean face's values are from a cell of another width."], "run_times": ["a search for a fragment's layers with the learned potential PET-MAD (226 atoms): 8,138 s on 16 vCPUs (AMD EPYC).", "anneals by molecular dynamics, and relaxations with a learned potential, and not DFT (156 atoms): 108 s on one shared H100.", "relaxations with a learned potential, and not DFT, 2 runs (156 to 160 atoms): 3 to 5 s each on one shared H100.", "rev-vdW-DF2 relaxation of a slab in our DFT code, 8 runs (156 to 160 atoms): 301 to 1,219 s each on 16 vCPUs (AMD EPYC).", "a run of our DFT code that needed more memory (156 atoms): 382 s on 16 vCPUs (AMD EPYC).", "rev-vdW-DF2 single point on a slab in our DFT code, with a search for lower electronic states (156 atoms): 546 s on 32 vCPUs (AMD EPYC).", "a search for a fragment's poses with the learned potential PET-MAD (104 atoms): 648 s on 16 vCPUs (AMD EPYC).", "a search for a fragment's poses among spectators with the learned potential PET-MAD (160 atoms): 1,519 s on 16 vCPUs (Intel Xeon).", "rev-vdW-DF2 single point on a slab in our DFT code, with a search for lower electronic states, 3 runs (156 to 160 atoms): 96 to 1,706 s each on 16 vCPUs (AMD EPYC, Intel Xeon).", "r²SCAN+rVV10 single point on a slab in our DFT code, with a search for lower electronic states, 2 runs (156 to 160 atoms): 575 to 803 s each on 16 vCPUs (AMD EPYC, Intel Xeon).", "optB88-vdW single point on a slab in our DFT code, with a search for lower electronic states, 2 runs (156 to 160 atoms): 168 to 174 s each on 16 vCPUs (AMD EPYC).", "RPBE single point on a slab in our DFT code, with a search for lower electronic states, 2 runs (156 to 160 atoms): 143 to 154 s each on 16 vCPUs (AMD EPYC, Intel Xeon).", "rev-vdW-DF2 force constants of an adsorbate by finite differences in our DFT code (160 atoms): 1,435 s on 16 vCPUs (Intel Xeon)."]}